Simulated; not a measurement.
{"formula": "YCu2Zn4", "space_group": "I4/mmm", "property": "plasma frequency and Fermi velocity", "method": {"name": "r²SCAN", "program": "The DFT code and BoltzTraP2 26.3.1", "known_error": "In our tests on 28 metals, its plasma frequencies missed the measured ones by 13% in the median and were mostly too high, most of all in the magnets Fe and FeSn, at 1.7 and 2.6 times the measured."}, "notes": ["BoltzTraP2 interpolated the bands from 1188 irreducible k-points. The sums over the Fermi surface are at 300 K, without spin–orbit coupling. The plasma frequency is Drude's, unscreened. All electrons are taken to have one mean free path λ, which isn't calculated. Correlations that make electrons heavier are left out."], "structure": {"cell": {"a": 6.501, "c": 5}, "sites": [["Y", "2a", 0, 0, 0], ["Cu", "4d", 0, 0.5, 0.25], ["Zn", "8h", 0.3072, 0.3072, 0]], "relaxed_in": "r²SCAN", "starting_structure": "a calculated one from the Alexandria database"}, "values": {"plasma_frequency_eV": 5.29, "rms_fermi_velocity_1e5_m_per_s": 7.25, "resistivity_times_mean_free_path_1e-16_ohm_m2": 13.3, "lowest_plasma_frequency_eV": 5.02, "highest_plasma_frequency_eV": 5.8, "resistivity_times_mean_free_path_along_best_axis_1e-16_ohm_m2": 11.5, "resistivity_times_mean_free_path_along_worst_axis_1e-16_ohm_m2": 14.4}, "ground_state": {"method": "r²SCAN", "program": "dft", "energy_above_hull_meV_per_atom": 65, "magnetic_order": "none"}, "notes_on_the_results": {"notes": ["The plasma frequency is 5.02 eV in the ab plane and 5.80 along c, with a root mean square of 5.29. On their own k-mesh, these sums have 0.31 states per eV and atom at the Fermi level.", "The resistivity times λ is 14.4 × 10⁻¹⁶ Ω m² in the ab plane and 11.5 along c, with a harmonic mean of 13.3."]}, "run_times": {"this_property": ["r²SCAN single point with band energies, 2 runs (7 atoms, 8×8×8 k-mesh): 12 s (bands at 75 k-points) and 12 s (bands at 196 k-points) on 4 vCPUs (AMD EPYC).", "r²SCAN single point with band energies, 5 runs (7 atoms, 8×8×8 k-mesh): from 9 s (bands at 434 k-points) to 11 s (bands at 1,188 k-points) on 16 vCPUs (AMD EPYC), summing to 49 s.", "BoltzTraP2, band interpolation and Boltzmann transport, 4 runs (7 atoms, 3 bands): from 11 s (434 irreducible k-points) to 23 s (1,188 irreducible k-points) on 4 vCPUs (AMD EPYC), summing to 59 s.", "Together these used 19 vCPU-minutes."]}}